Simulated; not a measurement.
{"formula": "Nb4Ru5Ir4", "space_group": "I4/m", "property": "relaxed structure and formation energy", "method": {"name": "r²SCAN", "program": "dft", "known_error": "On alloys and other crystals with few anions or none in our tests, it missed measured formation enthalpies by 0.05 eV per atom and volumes by 1.5% on average. Its competing phases and elements may have used any of our builds. Put on one zero, their energies agreed within 0.13 meV per atom in nine of ten, but about one magnetic run in fifty ended in another state."}, "notes": ["A learned potential took the relaxation's first steps, and DFT finished it. No distortion of lower symmetry was looked for, except any that an order of spins or orbitals brings, so the crystal may be unstable against one.", "The values with spin–orbit coupling rest on a further run, with no atom moved. All the others leave it out.", "The hull is built from a list of measured and predicted phases of these elements, in the same method. Most of those were relaxed by a learned potential and then loosely by DFT, which in a few left the potential's cell as it was.", "In our tests the cohesive energies of 22 transition metals missed by 0.4 eV per atom on average, and a compound carries its elements' errors in proportion.", "The states at the Fermi level are averaged over about 0.1 eV.", "A label such as Ru1 counts that element's sites, in the structure's order.", "The formation energy is relative to bcc Nb, hcp Ru and fcc Ir.", "Our list of phases has no other structure of this formula, so none was compared."], "structure": {"cell": {"a": 10.012, "c": 3.892}, "sites": [["Nb", "8h", 0.1385, 0.2218, 0], ["Ru", "2a", 0, 0, 0], ["Ru", "8h", 0.3082, 0.4646, 0], ["Ir", "8h", 0.0804, 0.6113, 0]], "relaxed_in": "r²SCAN", "before_relaxation": {"source": "a calculated one from the Alexandria database", "space_group": "I4/m", "cell": {"a": 10.082, "c": 3.924}, "sites": [["Nb", "8h", 0.1398, 0.2228, 0], ["Ru", "2a", 0, 0, 0], ["Ru", "8h", 0.3082, 0.4652, 0], ["Ir", "8h", 0.0804, 0.612, 0]]}}, "values": {"formation_energy_eV_per_atom": -0.365, "energy_above_hull_meV_per_atom": 89, "cohesive_energy_eV_per_atom": 6.96, "band_gap_eV": 0.0, "states_at_fermi_level_per_eV_per_atom": 0.61, "unenhanced_sommerfeld_coefficient_mJ_per_K2_per_mol_of_atoms": 1.44, "density_g_per_cm3": 14.01, "volume_Å3_per_atom": 15.0, "magnetic_order": "none", "formation_energy_with_spin_orbit_eV_per_atom": -0.368, "band_gap_with_spin_orbit_eV": 0.0, "states_at_fermi_level_with_spin_orbit_per_eV_per_atom": 0.61, "dimensions_of_bonding": 3, "is_polar": false, "nearest_neighbours_Å": {"Nb–Ru": 2.62, "Ru–Ir": 2.71}, "neighbours": {"Nb": "6 Ru at 2.62 to 2.97 Å, 4 Ir (1 at 2.76, 2 at 2.79 and 1 at 2.88 Å) and 2 Nb at 3.01 Å [cuboctahedron]", "Ru1": "4 Nb at 2.62 Å and 8 Ru at 2.76 Å [cuboctahedron]", "Ru2": "5 Nb (2 at 2.63, 2 at 2.75 and 1 at 2.97 Å), 3 Ir (1 at 2.71 and 2 at 2.81 Å) and 4 Ru at 2.76 Å [cuboctahedron]", "Ir": "3 Ru (1 at 2.71 and 2 at 2.81 Å), 5 Ir at 2.75 Å and 4 Nb (1 at 2.76, 2 at 2.79 and 1 at 2.88 Å) [cuboctahedron]"}, "lowest_mixture_of_other_formulas": [{"formula": "NbRuIr2", "space_group": "P4/mmm", "share_of_atoms": 0.5, "formation_energy_eV_per_atom": -0.547, "structure_is_from": "OQMD"}, {"formula": "Nb3Ru5", "space_group": "Pbam", "share_of_atoms": 0.385, "formation_energy_eV_per_atom": -0.292, "structure_is_from": "our own calculations"}, {"formula": "Nb2RuIr3", "space_group": "Cmmm", "share_of_atoms": 0.115, "formation_energy_eV_per_atom": -0.595, "structure_is_from": "Alexandria"}], "energy_above_that_mixture_meV_per_atom": 89}, "notes_on_the_results": {"notes": ["No lower state came from starting with parallel or opposed spins."]}, "run_times": {"relaxation_and_ground_state": ["The learned potential PET-MAD, first guess at the structure, which DFT may not use (13 atoms): 16 s on 4 vCPUs (AMD EPYC).", "r²SCAN single point, 7 runs (13 atoms): from 9 s (192 k-points, light settings) to 28 s (160 k-points, spin-polarised, light settings) on 4 vCPUs, summing to 2.0 min.", "r²SCAN single point, 6 runs: from 9 s (13 atoms, 160 k-points, spin-polarised, light settings) to 68 s (26 atoms, 96 k-points, spin-polarised, light settings) on 16 vCPUs, summing to 2.8 min.", "r²SCAN relaxation (13 atoms, 192 k-points, 6 steps): 16 s on 16 vCPUs (Intel Xeon).", "r²SCAN single point with band energies (13 atoms, 320 k-points, bands at 166 k-points): 13 s on 16 vCPUs (AMD EPYC).", "r²SCAN single point with density of states (13 atoms, 162 k-points, 1,296-point k-mesh for the density of states): 11 s on 16 vCPUs (Intel Xeon).", "r²SCAN+SOC single point with density of states (13 atoms, 162 k-points, 1,296-point k-mesh for the density of states): 59 s on 16 vCPUs (Intel Xeon).", "Together these used 81 vCPU-minutes."]}}